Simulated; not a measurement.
{"formula": "K4Fe2O5", "space_group": "P2_1/c", "property": "magnetocrystalline anisotropy and orbital moments", "method": {"name": "r²SCAN with spin–orbit coupling, in the projected form, by second variation, without the spins' canting", "program": "dft", "known_error": "On insulators with first-row d³ or high-spin d⁵ ions in our tests, it missed the measured anisotropy by up to 0.35 meV per magnetic atom. On eight of those in the DFT code, second variation missed by up to 0.13 meV, which was half of that crystal's measured value, and gave the wrong sign for one with a tiny anisotropy. r²SCAN has no unique form for spins that can tilt. On 60 random magnets with small cells, in the DFT code but with older PAW data and coarser k-meshes, the spin–orbit part in its multicollinear form, which we trust less, differed from the projected form's by a median of 21%, and had the other sign for 6."}, "notes": ["These values belong to the calculated collinear order, which may well not be the real one, and another order would have others.", "The anisotropy is for 0 K, and includes the dipolar energy. We haven't tested the orbital moments against measurements.", "An element's sites are numbered as they come in the structure.", "The remaining notes are on the crystal's structure and ground state.", "In our tests on oxides, the gap in r²SCAN with a U missed measured ones by 0.5 eV on average, and was about as often too wide as too narrow.", "r²SCAN+U can choose the wrong magnetic order, or give one to a crystal that really has none."], "caution": "Some of these results are doubtful; see the notes after them.", "values": {"anisotropy_constant_MJ_per_m3": 0.04, "anisotropy_energy_meV_per_magnetic_atom": 0.023, "easy_axis": "[−0.78 0 1]", "hard_axis": "[1 0 0.42]", "direction_is_clear_of_the_known_error": false, "orbital_moments_μB": {"spins along [−0.78 0 1]": {"Fe": 0.017, "O3": 0.003}, "spins along b": {"Fe": 0.017, "O3": 0.003}}}, "structure": {"cell": {"a": 6.401, "b": 5.923, "c": 9.972, "beta": 103.51}, "sites": [["K", "4e", 0.2332, 0.1213, 0.4836], ["K", "4e", 0.4043, 0.5913, 0.6629], ["Fe", "4e", 0.0932, 0.6135, 0.3449], ["O", "2a", 0, 0, 0], ["O", "4e", 0.0996, 0.1455, 0.7301], ["O", "4e", 0.3633, 0.7341, 0.403]], "relaxed_in": "r²SCAN+U (U = 2.5 eV on Fe)", "starting_structure": "a calculated one from the Materials Project"}, "ground_state": {"method": "r²SCAN+U", "program": "dft", "energy_above_hull_meV_per_atom": 0, "magnetic_order": "antiferromagnetic"}, "notes_on_the_results": {"notes": ["In the calculated order, spins are opposed in all of the Fe–Fe pairs at 3.57 Å and in all at 3.81 Å. The real crystal's pattern can be another.", "Spin–orbit coupling is added to the collinear state by second variation. In r²SCAN the spin moments within atomic spheres are Fe ±3.49, O3 ±0.26 μB. This calculation leaves out the U, so its moments and gap differ from the ground state's. Without spin–orbit coupling, and on a rough k-mesh, the gap is about 2.5 eV.", "The easiest direction comes out as [−0.78 0 1]. Spins along b cost 0.0228 meV per magnetic atom more, and along [1 0 0.42], the hardest, 0.0334. The barrier between the first two is K = 0.0398 MJ/m³. K is less than semilocal functionals usually miss by in an insulator, so which direction is easier isn't settled.", "In meV per magnetic atom, the energy along b less that along [−0.78 0 1] is made of +0.0063 from spin–orbit coupling in second variation and +0.0165 from the dipolar fields between the atoms (without a sample's shape). Half the change in each element's spin–orbit energy is K −0.0001, Fe −0.0009, O +0.0064. That splits what two elements cause together equally between them, and would add up to the first part if second order were exact.", "Orbital moments are means over a site's atoms, projected on orthogonalised (Löwdin) atomic orbitals, in second variation, and positive where parallel to the atom's spin.", "The dipolar part is summed over the spin density of the run without spin–orbit coupling. It leaves out each atom's field on itself, taking an atom to be all the points that lie nearest to it. With touching spheres as the atoms, it would be +0.0211 meV per magnetic atom, in place of +0.0165.", "In its projected form, r²SCAN sees the spin density only along the direction that is being tested, so a tilt of the spins away from that direction has no exchange field. Symmetry lets the spins cant when they lie along some of these directions. The projected form leaves out the energy of that canting, which can exceed the whole anisotropy, and reverse its sign. Second variation in the multicollinear form, which includes canting but can also give an ion a false anisotropy, above all one of spin ½, would make the whole energy along b less that along [−0.78 0 1] +0.0163 meV per magnetic atom, in place of +0.0228.", "The finest k-mesh has 192 points, with a smearing of 0.05 eV. The directions are compared by their free energies at that smearing. The PAW data and the cutoff, of 594 eV, are the defaults of the DFT code.", "The remaining notes are on the crystal's structure and ground state.", "Learned potentials relaxed some other structures of this formula and put them higher, and DFT didn't calculate them, so one may still be lower."]}, "run_times": {"this_property": ["r²SCAN single point (22 atoms, 24 k-points, spin-polarised): 39 s on 4 vCPUs (Intel Xeon).", "NumPy and SciPy, dipolar sum over the spin density: 34 s on 4 vCPUs (Intel Xeon).", "r²SCAN single point with force-theorem magnetic anisotropy, continued from the converged state, 3 runs (22 atoms, 24 k-points, spin-polarised): from 1.9 min to 7.8 min (192-point k-mesh for the non-self-consistent bands) on 4 vCPUs (Intel Xeon), summing to 16 min.", "Together these used 70 vCPU-minutes."]}}